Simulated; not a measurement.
{"formula": "SrLa5Zn6", "space_group": "Cmmm", "property": "plasma frequency and Fermi velocity", "method": {"name": "r²SCAN", "program": "The DFT code and BoltzTraP2 26.3.1", "known_error": "In our tests on 28 metals, its plasma frequencies missed the measured ones by 13% in the median and were mostly too high, most of all in the magnets Fe and FeSn, at 1.7 and 2.6 times the measured."}, "notes": ["BoltzTraP2 interpolated the bands from 5421 irreducible k-points. The sums over the Fermi surface are at 300 K, without spin–orbit coupling. The plasma frequency is Drude's, unscreened. All electrons are taken to have one mean free path λ, which isn't calculated. Correlations that make electrons heavier are left out.", "These are the figures of the magnetic order that is given, and can change much with that order."], "caution": "The crystal's structure or ground state is in some doubt; see the notes after the results.", "structure": {"cell": {"a": 5.342, "b": 16.015, "c": 7.529}, "sites": [["Sr", "2a", 0, 0, 0], ["La", "2d", 0, 0, 0.5], ["La", "4i", 0, 0.3362, 0], ["La", "4j", 0, 0.3322, 0.5], ["Zn", "4l", 0, 0.5, 0.2613], ["Zn", "8n", 0, 0.1706, 0.2501]], "relaxed_in": "r²SCAN", "starting_structure": "a calculated one from the Alexandria database"}, "values": {"plasma_frequency_eV": 3.28, "rms_fermi_velocity_1e5_m_per_s": 3.45, "resistivity_times_mean_free_path_1e-16_ohm_m2": 18.2, "lowest_plasma_frequency_eV": 3.18, "highest_plasma_frequency_eV": 3.45, "resistivity_times_mean_free_path_along_best_axis_1e-16_ohm_m2": 16.9, "resistivity_times_mean_free_path_along_worst_axis_1e-16_ohm_m2": 19.2, "spin_polarisation_of_current_percent": -5}, "ground_state": {"method": "r²SCAN", "program": "dft", "energy_above_hull_meV_per_atom": 22, "magnetic_order": "ferromagnetic", "kind_of_order_is_decided_in_this_method": false}, "notes_on_the_results": {"notes": ["The plasma frequency is 3.45 eV along a, 3.21 along c and 3.18 along b, with a root mean square of 3.28.", "The resistivity times λ is 16.9 × 10⁻¹⁶ Ω m² along a, 18.9 along c and 19.2 along b, with a harmonic mean of 18.2.", "The mean plasma frequency is 2.26 eV for the majority spin and 2.38 eV for the minority spin, which add in squares. In these sums the two spins have 0.50 and 0.43 states per eV and atom, with root-mean-square velocities of 3.23 and 3.70 × 10⁵ m/s. With one relaxation time, the current's spin polarisation is 5%, in favour of the minority spin.", "The remaining notes are on the crystal's structure and ground state.", "The magnetic order is undecided, since the lowest states are too close to rank with confidence. DFT often gives a metal weak moments that the real one lacks, so this one's may not be real."]}, "run_times": {"this_property": ["r²SCAN single point with band energies, 17 runs (12 atoms, 270 k-points, spin-polarised): from 33 s (bands at 50 k-points) to 2.1 min (bands at 904 k-points) on 16 vCPUs, summing to 24 min.", "BoltzTraP2, band interpolation and Boltzmann transport, 5 runs (12 atoms, 18 bands): from 5 s (50 irreducible k-points) to 38 s (1,881 irreducible k-points) on 4 vCPUs (AMD EPYC), summing to 71 s.", "BoltzTraP2, band interpolation and Boltzmann transport (12 atoms, 18 bands, 5,421 irreducible k-points): 1.9 min on 32 vCPUs (AMD EPYC).", "Together these used 7.5 vCPU-hours."]}}